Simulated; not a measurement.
{"formula": "Nb2VAlB8", "space_group": "P6/mmm", "property": "electric field gradients and quadrupole couplings", "method": {"name": "r²SCAN", "program": "dft", "known_error": "In our tests on 74 crystals, 83 quadrupole couplings of various elements lay typically 10% from the measured ones, and within 25% four times in five, though small ones can be far off."}, "notes": ["The gradients are for atoms at rest. Vzz is the tensor's principal value of largest size. A coupling is the size of eQVzz/h, for the isotope's tabulated quadrupole moment Q (Stone, IAEA, INDC(NDS)-0833, 2021). A site's number counts its element's sites in the structure's order."], "caution": "Some of these results are doubtful; see the notes after them.", "values": {"sites": {"Nb": {"Vzz_1e21_V_per_m2": 4.38, "asymmetry": 0.0, "isotope": "93Nb", "quadrupole_coupling_size_MHz": 33.9, "highest_NQR_line_MHz": 5.65}, "V": {"Vzz_1e21_V_per_m2": 1.92, "asymmetry": 0.0, "isotope": "51V", "quadrupole_coupling_size_MHz": 2.41, "highest_NQR_line_MHz": 0.517}, "Al": {"Vzz_1e21_V_per_m2": 0.83, "asymmetry": 0.0, "Vzz_axis": "along c", "isotope": "27Al", "quadrupole_coupling_size_MHz": 2.94, "highest_NQR_line_MHz": 0.883}, "B1": {"Vzz_1e21_V_per_m2": 0.2, "asymmetry": 0.0, "isotope": "11B", "quadrupole_coupling_size_MHz": 0.193, "highest_NQR_line_MHz": 0.097}, "B2": {"Vzz_1e21_V_per_m2": 0.65, "asymmetry": 0.0, "isotope": "11B", "quadrupole_coupling_size_MHz": 0.643, "highest_NQR_line_MHz": 0.321}}}, "structure": {"cell": {"a": 3.025, "c": 13.169}, "sites": [["Nb", "2e", 0, 0, 0.2397], ["V", "1a", 0, 0, 0], ["Al", "1b", 0, 0, 0.5], ["B", "4h", "1/3", "2/3", 0.1139], ["B", "4h", "1/3", "2/3", 0.3773]], "relaxed_in": "r²SCAN", "starting_structure": "a calculated one, made by putting other elements into a structure from the Materials Project or the Crystallography Open Database and relaxing it with the learned potential PET-OMat"}, "ground_state": {"method": "r²SCAN", "program": "dft", "energy_above_hull_meV_per_atom": 33, "magnetic_order": "none"}, "notes_on_the_results": {"notes": ["By Löwdin's projections, Al's p orbital along the axis of Vzz holds 0.41 electrons, and the two across it 0.49 each on average. These counts move charge from anions to cations, so they compare only between sites with like neighbours, and to about 0.03 electron. In our tests an imbalance of under 0.2 electron followed the gradient poorly.", "At Nb, V, B1 and B2, a coarser mesh of k-points may change the gradient by up to a quarter, or by 0.04 × 10²¹ V/m² where it is small."]}, "run_times": {"this_property": ["r²SCAN single point with electric field gradients (12 atoms, 2,205 k-points): 5 s on 16 vCPUs (AMD EPYC).", "r²SCAN single point with electric field gradients (12 atoms, 1,024 k-points): 9 s on 4 vCPUs (AMD EPYC).", "r²SCAN single point (12 atoms, 1,024 k-points): 13 s on 4 vCPUs (AMD EPYC).", "Together these used 2.8 vCPU-minutes."]}}